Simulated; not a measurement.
{"kind": "a ferroelectric domain wall's energy and its barrier to moving", "material": "LiNbO₃", "phase": "the lithium niobate structure (R3c, on hexagonal axes), whose non-polar parent is R-3c", "condition": "a bulk crystal strained across its polar axis, by +2% in both directions, with c relaxed, as in a film", "wall": "180° wall on (11-20), the Y wall", "method": "Plane-wave PAW DFT at 0 K, with no applied field and no zero-point energy, in our DFT code, whose builds are named with the runs below. The main method is r²SCAN+rVV10, on whose forces the structures were relaxed. The periodic cell has 110 sites and two walls, and is 29 Å long. Its first two vectors are the single domain's, and its third was free, under that domain's own stress, so that the energies are enthalpies. The two domains were joined at a plane and relaxed, from 2 starts. The learned potential PET-MAD then relaxed 15 shaken or shifted copies of one wall, and found no other low form that passed our tests. The step is a climbing elastic band of 15 images, on which one wall moves by 2.61 Å to its next like place, everywhere at once. PET-MAD relaxed 2 starting paths, and DFT 1 of them, with steps that the potential proposed. Since the path can have several humps, each method's barrier is its highest single point among the images that lie over 60% of the way up its band, or up the main method's, less any that ties with the top. LDA and HSE06 may have a lower path of their own, or a higher point between two images. All that was done again in r²SCAN and PBEsol, each from its own relaxed crystal. The values in LDA and HSE06 are single points on the main method's structures, stretched to each one's own lattice, which tend to agree better than separate relaxations would. Our DFT code's energies are on a 4×4×1 k-mesh through Γ, where the relaxations and the images of the band had a coarser, shifted 2×4×1, on which a barrier and its field can be a tenth higher, at a cutoff of 540 eV (510 in HSE06). Its search for lower electronic states was on for each of those points, which were closed shells, without spin. A real wall moves far more easily, by small nuclei and with the help of heat.", "numerical_checks": "In a few early wurtzites and PbTiO₃, VASP's wall energies and barriers on the same structures lay within 3% of these. In 19 walls a search three times as wide changed no energy by over 0.1%, and lowered no barrier by over 3.4 mJ/m² (7%). In short cells of 17 wurtzites and PbTiO₃ the RPA's wall energies lay 3 to 14% over r²SCAN's, and its barriers within 9%. In AgI, CuI and CuBr its energies were 25 to 290% higher, and its barriers up to 41%. In nine fluorites its energies lay within 3%, but for the Pbca wall's, which were about 10 mJ/m² (35 to 71%) lower, and its barriers were up to 54% higher. In longer cells GaN's values moved by under 1%, and the energy and barrier of PbTiO₃'s 90° wall by 1.5 and 11%.", "series": ["The 180° wall on (11-20), the Y wall, in bulk LiNbO₃ that is strained across its polar axis, changing the biaxial strain"], "lab_check": "No measured barrier or binding energy was found, nor any directly measured wall energy, so those are unchecked. The main method met all three marks on walls' structure, which were set beforehand. Across LiNbO₃'s Y wall Nb's shift changes by 55.5 pm, against an imaged 55 (1% more), and goes from −90% to +90% in 4.8 Å, against 2.6 to 5.2 (arXiv:1807.06525). The Y wall is 11% lower than the X wall, and is the one that real domains favour (as quoted in arXiv:1611.02059).", "wall_energy_mJ_per_m2": {"r²SCAN+rVV10": 160.0, "r²SCAN": 161.8, "PBEsol": 132.6, "LDA": 112.4, "HSE06": 164.4}, "barrier_to_one_step_mJ_per_m2": {"r²SCAN+rVV10": 37.8, "r²SCAN": 36.9, "PBEsol": 32.4, "HSE06": 35.6}, "frame": "The wall lies in the xy plane, with the domain A above it and B below, and a step moves it upwards, so that B grows. From the non-polar parent, A's cations are shifted against its anions towards +x, and B's towards −x, and at a 90° wall both towards +z as well. A row is a line of atoms along x.", "in_r²SCAN+rVV10": {"single_domain": {"lattice_Å": {"a": 5.219, "c": 13.682}, "tensile_stress_GPa": {"a": 4.4, "c": 0.0}, "change_of_polarisation_as_the_wall_passes_by_Berry_phases_µC_per_cm2": 158.5}, "expansion_across_the_wall_pm": -4, "offset_of_A's_Nb_lattice_from_B's_along_x_and_y_pm": [28, 7], "width_2ξ_of_a_tanh_profile_Å": 2.6, "largest_polar_shift_along_y_in_the_wall_Å": 0.04, "rows_across_the_wall": {"columns": "element, height above the wall (Å), shift along x (Å) from the middle of its 6 oxygens, or for Li of the triangle that it passes through", "rows": ["Nb -6.5 -0.270", "Li -6.5 -0.695", "Nb -3.9 -0.254", "Li -3.9 -0.677", "Nb -1.3 -0.189", "Li -1.3 -0.580", "Nb 1.3 0.189", "Li 1.3 0.580", "Nb 3.9 0.256", "Li 3.9 0.678", "Nb 6.5 0.273", "Li 6.5 0.692"]}, "bonds_and_charges": {"about": "An ion's neighbours are the counter-ions within 1.27 times the mean of its three shortest bonds.", "in_a_domain": {"Li": {"ions_by_number_of_neighbours": {"6": 2}, "shortest_mean_longest_bond_Å": [2.089, 2.173, 2.26], "least_and_most_Bader_charge": [0.91, 0.91]}, "Nb": {"ions_by_number_of_neighbours": {"6": 2}, "shortest_mean_longest_bond_Å": [1.882, 2.009, 2.137], "least_and_most_Bader_charge": [2.87, 2.87]}, "O": {"least_and_most_Bader_charge": [-1.26, -1.26]}}, "within_2.9_Å_of_the_wall": {"O": {"least_and_most_Bader_charge": [-1.32, -1.23]}, "Li": {"ions_by_number_of_neighbours": {"6": 4}, "shortest_mean_longest_bond_Å": [2.03, 2.185, 2.461], "least_and_most_Bader_charge": [0.91, 0.91]}, "Nb": {"ions_by_number_of_neighbours": {"6": 4}, "shortest_mean_longest_bond_Å": [1.871, 1.999, 2.138], "least_and_most_Bader_charge": [2.89, 2.89]}}, "the_same_at_the_top_of_the_step": {"Li": {"ions_by_number_of_neighbours": {"3": 1, "6": 5}, "shortest_mean_longest_bond_Å": [1.956, 2.167, 2.495], "least_and_most_Bader_charge": [0.91, 0.91]}, "Nb": {"ions_by_number_of_neighbours": {"6": 6}, "shortest_mean_longest_bond_Å": [1.873, 2.0, 2.142], "least_and_most_Bader_charge": [2.88, 2.9]}, "O": {"least_and_most_Bader_charge": [-1.31, -1.24]}}}, "step": {"wall's_area_in_the_cell_Å2": 41.2, "images'_energies_meV": [0, 8, 26, 47, 64, 76, 83, 89, 96, 101, 102, 87, 64, 25, 10, 2, 0], "share_of_the_step's_dipole_by_formal_charges": [0.0, 0.05, 0.1, 0.15, 0.2, 0.26, 0.33, 0.4, 0.48, 0.54, 0.57, 0.69, 0.84, 0.92, 0.95, 0.98, 1.0], "furthest_move": "Li, by 1.09 Å", "field_that_would_tilt_every_image_below_the_start_to_first_order_MV_per_cm": 3.0}}, "in_r²SCAN": {"lattice_Å": {"a": 5.24, "c": 13.735}, "tensile_stress_GPa": {"a": 4.2, "c": 0.0}, "change_of_polarisation_as_the_wall_passes_by_Berry_phases_µC_per_cm2": 160.5, "width_2ξ_Å": 2.6}, "in_PBEsol": {"lattice_Å": {"a": 5.236, "c": 13.671}, "tensile_stress_GPa": {"a": 4.0, "c": 0.0}, "change_of_polarisation_as_the_wall_passes_by_Berry_phases_µC_per_cm2": 153.6, "width_2ξ_Å": 2.6}, "band_edges": {"about": "On the k-mesh, with the potentials lined up in the middles of the domains.", "r²SCAN+rVV10": {"gap_of_a_single_domain_eV": 3.989, "gap_of_the_cell_with_walls_eV": 3.512, "shifts_of_its_valence_and_conduction_edges_eV": [0.06, -0.42]}, "HSE06": {"gap_of_a_single_domain_eV": 4.975, "gap_of_the_cell_with_walls_eV": 4.479, "shifts_of_its_valence_and_conduction_edges_eV": [0.06, -0.44]}}, "structure_in_r²SCAN+rVV10": {"about": "The atoms within 5.5 Å of the plane where the domains were joined, in Å.", "cell": [[13.682, 0.0, 0.0], [-4.561, 3.013, 0.0], [4.559, 1.507, 28.637]], "atoms": ["O -1.201 1.227 -5.494", "O 1.084 -0.291 -4.946", "O 5.627 0.118 -4.844", "O 10.190 -0.145 -4.549", "Li 7.248 1.422 -3.886", "Li 0.376 1.367 -3.911", "Nb 4.236 1.379 -3.900", "Nb -2.615 1.385 -3.907", "O 3.333 -0.130 -3.259", "O 12.465 0.150 -2.958", "O 3.359 2.729 -2.855", "O 5.633 1.234 -2.318", "O 10.145 1.645 -2.274", "O 1.045 1.377 -1.966", "Li 2.654 -0.059 -1.314", "Li 9.544 -0.067 -1.360", "Nb -0.321 -0.111 -1.268", "Nb 6.534 -0.135 -1.330", "O 7.874 1.392 -0.666", "O 3.204 1.638 -0.276", "O -1.342 1.254 -0.328", "O -3.593 2.734 0.274", "O 5.514 0.107 0.325", "O 5.419 2.982 0.663", "Li 8.309 1.427 1.355", "Li 1.519 1.419 1.309", "Nb 4.492 1.470 1.262", "Nb 11.321 1.496 1.324", "O -1.434 2.996 1.962", "O 12.222 0.128 2.318", "O 3.146 2.730 2.269", "O 5.385 1.211 2.954", "O 9.937 1.643 2.855", "O 0.838 1.489 3.257", "Li -0.762 3.012 3.907", "Li 6.044 2.947 3.882", "Nb 9.058 2.991 3.895", "Nb 2.223 2.990 3.901", "O 7.658 1.510 4.544", "O 3.083 1.653 4.938", "O 12.230 1.247 4.846", "O 0.807 3.151 5.487"]}, "run_times": ["r²SCAN+rVV10 relaxation of the unit cell in our DFT code, with starts or steps proposed by the learned potential PET-MAD, and its Berry phases, 2 runs (10 atoms): 75 to 77 s each on 8 vCPUs (AMD EPYC).", "r²SCAN+rVV10 relaxations and elastic bands of a clean wall in our DFT code, with starts or steps proposed by the learned potential PET-MAD (110 atoms): 1,201 s on 16 vCPUs (AMD EPYC).", "r²SCAN+rVV10 elastic band in our DFT code, repeated with more images, with starts or steps proposed by the learned potential PET-MAD (110 atoms): 1,233 s on 16 vCPUs (Intel Xeon).", "r²SCAN+rVV10 single points in our DFT code, with a search for lower electronic states (110 atoms): 1,240 s on 16 vCPUs (Intel Xeon).", "LDA relaxation of the unit cell in our DFT code, with starts or steps proposed by the learned potential PET-MAD, and its Berry phases, 2 runs (10 atoms): 43 to 54 s each on 8 vCPUs (AMD EPYC).", "LDA single points in our DFT code, with a search for lower electronic states (110 atoms): 346 s on 16 vCPUs (Intel Xeon).", "HSE06 relaxation of the unit cell in our DFT code, with starts or steps proposed by the learned potential PET-MAD, 2 runs (10 atoms): 138 to 139 s each on 8 vCPUs (AMD EPYC).", "HSE06 single points in our DFT code, with a search for lower electronic states (110 atoms): 202 s on one H100.", "r²SCAN relaxation of the unit cell in our DFT code, with starts or steps proposed by the learned potential PET-MAD, and its Berry phases, 2 runs (10 atoms): 76 to 94 s each on 8 vCPUs (AMD EPYC).", "r²SCAN relaxations and elastic bands of a clean wall in our DFT code, with starts or steps proposed by the learned potential PET-MAD (110 atoms): 840 s on 16 vCPUs (AMD EPYC).", "r²SCAN elastic band in our DFT code, repeated with more images, with starts or steps proposed by the learned potential PET-MAD, 2 runs (110 atoms): 417 to 875 s each on 16 vCPUs (AMD EPYC, Intel Xeon).", "r²SCAN single points in our DFT code, with a search for lower electronic states (110 atoms): 1,229 s on 16 vCPUs (AMD EPYC).", "PBEsol relaxation of the unit cell in our DFT code, with starts or steps proposed by the learned potential PET-MAD, and its Berry phases, 2 runs (10 atoms): 50 to 75 s each on 8 vCPUs (AMD EPYC).", "PBEsol relaxations and elastic bands of a clean wall in our DFT code, with starts or steps proposed by the learned potential PET-MAD (110 atoms): 615 s on 16 vCPUs (AMD EPYC).", "PBEsol elastic band in our DFT code, repeated with more images, with starts or steps proposed by the learned potential PET-MAD, 2 runs (110 atoms): 517 to 1,548 s each on 16 vCPUs (AMD EPYC, Intel Xeon).", "PBEsol single points in our DFT code, with a search for lower electronic states (110 atoms): 522 s on 16 vCPUs (Intel Xeon)."]}